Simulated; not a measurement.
{"series": "Permittivity and gap: rock-salt MgO with n times 1 Be for Mg, with its cations in a quasi-random order, as a (001) film at −2% biaxial strain", "what_changes": "the share", "about": "These values are gathered from the members' own records, and the series may have further members that aren't given here. A pair of members is compared in the methods that have both. The methods disagree on it if two put it in opposite orders, each by more than any stated margin, and it's otherwise too close to tell if one is within that margin. Signs are counted likewise. A percentage is null where the mean size is within the margin. Agreement between methods doesn't show that they're right.", "quantities": [{"quantity": "1000 over the static permittivity normal to the film", "methods_and_checks": [{"for": ["n = 0"], "about": "DFT in VASP at 0 K, in small ordered cells, from structures that the learned potential PET-MAD proposed. Each functional has its own relaxations. Of the checks against measurements that bear on such cells, r²SCAN+rVV10 passed 2 and missed 1, as the members' records say. Measured films of about Mg₁₃Be₃O₁₆ have a permittivity of 18 (Lee and others), nearly twice MgO's, which this method misses: r²SCAN+rVV10 gives about 9.6, against MgO's 9.5."}, {"for": ["n = 1 in 16 formula units, Mg₁₅BeO₁₆", "n = 2 in 16 formula units, Mg₁₄Be₂O₁₆", "n = 4 in 16 formula units, Mg₁₂Be₄O₁₆"], "about": "DFT in VASP at 0 K, in small ordered cells, from structures that the learned potential PET-MAD proposed. Each functional has its own relaxations. Of the checks against measurements that bear on such cells, r²SCAN+rVV10 passed 2 and missed 2, as the members' records say. It missed the check of changes with doping and alloying. A doped cell is one arrangement in one shape of cell, either of which can decide the sign of a change. Measured films of about Mg₁₃Be₃O₁₆ have a permittivity of 18 (Lee and others), nearly twice MgO's, which this method misses: r²SCAN+rVV10 gives about 9.6, against MgO's 9.5."}], "members": [{"member": "n = 0", "r²SCAN+rVV10": 85.7, "PBEsol": 78.6, "LDA": 85.7}, {"member": "n = 1 in 16 formula units, Mg₁₅BeO₁₆", "note": "By formal charges, its ions' shifts give a polarisation in µC/cm² of 10.1 in r²SCAN+rVV10, 9.7 in PBEsol and 9 in the LDA.", "r²SCAN+rVV10": 84.4, "PBEsol": 77.9, "LDA": 83.3}, {"member": "n = 2 in 16 formula units, Mg₁₄Be₂O₁₆", "note": "By formal charges, its ions' shifts give a polarisation in µC/cm² of 19.2 in r²SCAN+rVV10, 18.6 in PBEsol and 17.9 in the LDA.", "r²SCAN+rVV10": 89.3, "PBEsol": 82.8, "LDA": 88.0}, {"member": "n = 4 in 16 formula units, Mg₁₂Be₄O₁₆", "note": "As the cell repeats, its added Be atoms form endless rows of sites under 4 Å apart. By formal charges, its ions' shifts give a polarisation in µC/cm² of 50.5 in r²SCAN+rVV10, 48.8 in PBEsol and 47.2 in the LDA.", "r²SCAN+rVV10": 84.5, "PBEsol": 78.8, "LDA": 84.9}], "agreement": {"margin": 0.7, "all methods": {"on_each_member's_sign": {"agree": 4, "disagree": 0}, "on_each_pair's_order": {"agree": 3, "disagree": 0, "too_close_to_tell": 3}}, "PBEsol against r²SCAN+rVV10": {"on_each_member's_sign": {"agree": 4, "disagree": 0}, "on_each_pair's_order": {"agree": 3, "disagree": 0, "too_close_to_tell": 3}, "mean_difference": -6.45, "mean_absolute_difference_as_percent_of_the_mean_size": 7.5, "mean_absolute_difference_in_changes_between_members_as_percent_of_their_mean_size": 26.4}, "LDA against r²SCAN+rVV10": {"on_each_member's_sign": {"agree": 4, "disagree": 0}, "on_each_pair's_order": {"agree": 5, "disagree": 0, "too_close_to_tell": 1}, "mean_difference": -0.5, "mean_absolute_difference_as_percent_of_the_mean_size": 0.8, "mean_absolute_difference_in_changes_between_members_as_percent_of_their_mean_size": 39.0}}}, {"quantity": "1000 over the mean static permittivity", "methods_and_checks": [{"for": ["n = 0"], "about": "DFT in VASP at 0 K, in small ordered cells, from structures that the learned potential PET-MAD proposed. Each functional has its own relaxations. Of the checks against measurements that bear on such cells, r²SCAN+rVV10 passed 2 and missed 1, as the members' records say. Measured films of about Mg₁₃Be₃O₁₆ have a permittivity of 18 (Lee and others), nearly twice MgO's, which this method misses: r²SCAN+rVV10 gives about 9.6, against MgO's 9.5."}, {"for": ["n = 1 in 16 formula units, Mg₁₅BeO₁₆", "n = 2 in 16 formula units, Mg₁₄Be₂O₁₆", "n = 4 in 16 formula units, Mg₁₂Be₄O₁₆"], "about": "DFT in VASP at 0 K, in small ordered cells, from structures that the learned potential PET-MAD proposed. Each functional has its own relaxations. Of the checks against measurements that bear on such cells, r²SCAN+rVV10 passed 2 and missed 2, as the members' records say. It missed the check of changes with doping and alloying. A doped cell is one arrangement in one shape of cell, either of which can decide the sign of a change. Measured films of about Mg₁₃Be₃O₁₆ have a permittivity of 18 (Lee and others), nearly twice MgO's, which this method misses: r²SCAN+rVV10 gives about 9.6, against MgO's 9.5."}], "members": [{"member": "n = 0", "r²SCAN+rVV10": 110.2, "PBEsol": 102.8, "LDA": 110.4}, {"member": "n = 1 in 16 formula units, Mg₁₅BeO₁₆", "note": "By formal charges, its ions' shifts give a polarisation in µC/cm² of 10.1 in r²SCAN+rVV10, 9.7 in PBEsol and 9 in the LDA.", "r²SCAN+rVV10": 100.1, "PBEsol": 92.3, "LDA": 94.4}, {"member": "n = 2 in 16 formula units, Mg₁₄Be₂O₁₆", "note": "By formal charges, its ions' shifts give a polarisation in µC/cm² of 19.2 in r²SCAN+rVV10, 18.6 in PBEsol and 17.9 in the LDA.", "r²SCAN+rVV10": 102.3, "PBEsol": 94.9, "LDA": 97.7}, {"member": "n = 4 in 16 formula units, Mg₁₂Be₄O₁₆", "note": "As the cell repeats, its added Be atoms form endless rows of sites under 4 Å apart. By formal charges, its ions' shifts give a polarisation in µC/cm² of 50.5 in r²SCAN+rVV10, 48.8 in PBEsol and 47.2 in the LDA.", "r²SCAN+rVV10": 102.0, "PBEsol": 94.5, "LDA": 97.2}], "agreement": {"margin": 0.8, "all methods": {"on_each_member's_sign": {"agree": 4, "disagree": 0}, "on_each_pair's_order": {"agree": 5, "disagree": 0, "too_close_to_tell": 1}}, "PBEsol against r²SCAN+rVV10": {"on_each_member's_sign": {"agree": 4, "disagree": 0}, "on_each_pair's_order": {"agree": 5, "disagree": 0, "too_close_to_tell": 1}, "mean_difference": -7.52, "mean_absolute_difference_as_percent_of_the_mean_size": 7.3, "mean_absolute_difference_in_changes_between_members_as_percent_of_their_mean_size": 4.2}, "LDA against r²SCAN+rVV10": {"on_each_member's_sign": {"agree": 4, "disagree": 0}, "on_each_pair's_order": {"agree": 5, "disagree": 0, "too_close_to_tell": 1}, "mean_difference": -3.72, "mean_absolute_difference_as_percent_of_the_mean_size": 3.7, "mean_absolute_difference_in_changes_between_members_as_percent_of_their_mean_size": 58.5}}}, {"quantity": "the permittivity between fields of ±1 MV/cm normal to the film", "methods_and_checks": [{"for": ["n = 0"], "about": "DFT in VASP at 0 K, in small ordered cells, from structures that the learned potential PET-MAD proposed. Each functional has its own relaxations. For such cells it has no check against measurements."}, {"for": ["n = 1 in 16 formula units, Mg₁₅BeO₁₆", "n = 2 in 16 formula units, Mg₁₄Be₂O₁₆", "n = 4 in 16 formula units, Mg₁₂Be₄O₁₆"], "about": "DFT in VASP at 0 K, in small ordered cells, from structures that the learned potential PET-MAD proposed. Each functional has its own relaxations. For such cells it has no check against measurements. A doped cell is one arrangement in one shape of cell, either of which can decide the sign of a change."}], "members": [{"member": "n = 0", "r²SCAN+rVV10": 11.7, "PBEsol": 12.7, "LDA": 11.7}, {"member": "n = 1 in 16 formula units, Mg₁₅BeO₁₆", "r²SCAN+rVV10": 11.9, "PBEsol": 12.8, "LDA": 12.0}, {"member": "n = 2 in 16 formula units, Mg₁₄Be₂O₁₆", "r²SCAN+rVV10": 11.2, "PBEsol": 12.1, "LDA": 11.4}, {"member": "n = 4 in 16 formula units, Mg₁₂Be₄O₁₆", "note": "As the cell repeats, its added Be atoms form endless rows of sites under 4 Å apart.", "r²SCAN+rVV10": 11.8, "PBEsol": 12.7, "LDA": 11.8}], "agreement": {"margin": 0.4, "all methods": {"on_each_member's_sign": {"agree": 4, "disagree": 0}, "on_each_pair's_order": {"agree": 1, "disagree": 0, "too_close_to_tell": 5}}, "PBEsol against r²SCAN+rVV10": {"on_each_member's_sign": {"agree": 4, "disagree": 0}, "on_each_pair's_order": {"agree": 3, "disagree": 0, "too_close_to_tell": 3}, "mean_difference": 0.925, "mean_absolute_difference_as_percent_of_the_mean_size": 7.9, "mean_absolute_difference_in_changes_between_members_as_percent_of_their_mean_size": null}, "LDA against r²SCAN+rVV10": {"on_each_member's_sign": {"agree": 4, "disagree": 0}, "on_each_pair's_order": {"agree": 1, "disagree": 0, "too_close_to_tell": 5}, "mean_difference": 0.075, "mean_absolute_difference_as_percent_of_the_mean_size": 0.6, "mean_absolute_difference_in_changes_between_members_as_percent_of_their_mean_size": null}}}, {"quantity": "the gap, in eV", "methods_and_checks": [{"for": ["n = 0"], "about": "DFT in VASP at 0 K, in small ordered cells, from structures that the learned potential PET-MAD proposed. Each functional has its own relaxations, but for the hybrids and any G₀W₀, which are on the r²SCAN+rVV10 structures. Of the checks against measurements that bear on such cells, HSE06 passed 1 and missed none, as the members' records say."}, {"for": ["n = 1 in 16 formula units, Mg₁₅BeO₁₆", "n = 2 in 16 formula units, Mg₁₄Be₂O₁₆", "n = 4 in 16 formula units, Mg₁₂Be₄O₁₆"], "about": "DFT in VASP at 0 K, in small ordered cells, from structures that the learned potential PET-MAD proposed. Each functional has its own relaxations, but for the hybrids and any G₀W₀, which are on the r²SCAN+rVV10 structures. Of the checks against measurements that bear on such cells, HSE06 passed 1 and missed none, as the members' records say. A doped cell is one arrangement in one shape of cell, either of which can decide the sign of a change."}], "members": [{"member": "n = 0", "r²SCAN+rVV10": 5.99, "PBEsol": 4.87, "LDA": 5.29, "HSE06": 6.91, "dielectric-dependent hybrid": 8.39, "G₀W₀": 8.08}, {"member": "n = 1 in 16 formula units, Mg₁₅BeO₁₆", "r²SCAN+rVV10": 5.87, "PBEsol": 4.78, "LDA": 5.2, "HSE06": 6.79, "dielectric-dependent hybrid": 8.23}, {"member": "n = 2 in 16 formula units, Mg₁₄Be₂O₁₆", "r²SCAN+rVV10": 5.77, "PBEsol": 4.71, "LDA": 5.13, "HSE06": 6.71, "dielectric-dependent hybrid": 8.14}, {"member": "n = 4 in 16 formula units, Mg₁₂Be₄O₁₆", "note": "As the cell repeats, its added Be atoms form endless rows of sites under 4 Å apart.", "r²SCAN+rVV10": 5.67, "PBEsol": 4.64, "LDA": 5.01, "HSE06": 6.65, "dielectric-dependent hybrid": 8.08}], "agreement": {"margin": 0.02, "all methods": {"on_each_member's_sign": {"agree": 4, "disagree": 0}, "on_each_pair's_order": {"agree": 6, "disagree": 0}}, "PBEsol against r²SCAN+rVV10": {"on_each_member's_sign": {"agree": 4, "disagree": 0}, "on_each_pair's_order": {"agree": 6, "disagree": 0}, "mean_difference": -1.07, "mean_absolute_difference_as_percent_of_the_mean_size": 18.5, "mean_absolute_difference_in_changes_between_members_as_percent_of_their_mean_size": 28.3}, "LDA against r²SCAN+rVV10": {"on_each_member's_sign": {"agree": 4, "disagree": 0}, "on_each_pair's_order": {"agree": 6, "disagree": 0}, "mean_difference": -0.667, "mean_absolute_difference_as_percent_of_the_mean_size": 11.5, "mean_absolute_difference_in_changes_between_members_as_percent_of_their_mean_size": 17.9}, "HSE06 against r²SCAN+rVV10": {"on_each_member's_sign": {"agree": 4, "disagree": 0}, "on_each_pair's_order": {"agree": 6, "disagree": 0}, "mean_difference": 0.94, "mean_absolute_difference_as_percent_of_the_mean_size": 16.1, "mean_absolute_difference_in_changes_between_members_as_percent_of_their_mean_size": 18.9}, "dielectric-dependent hybrid against r²SCAN+rVV10": {"on_each_member's_sign": {"agree": 4, "disagree": 0}, "on_each_pair's_order": {"agree": 6, "disagree": 0}, "mean_difference": 2.39, "mean_absolute_difference_as_percent_of_the_mean_size": 40.9, "mean_absolute_difference_in_changes_between_members_as_percent_of_their_mean_size": 17.0}}}]}